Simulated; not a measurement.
{"formula": "YSc3Ir2", "space_group": "Pmc2_1", "property": "relaxed structure and formation energy", "method": {"name": "r²SCAN", "program": "dft", "known_error": "On alloys and other crystals with few anions or none in our tests, it missed measured formation enthalpies by 0.05 eV per atom and volumes by 1.5% on average. Its competing phases and elements may have used any of our builds. Put on one zero, their energies agreed within 0.13 meV per atom in nine of ten, but about one magnetic run in fifty ended in another state."}, "notes": ["A learned potential took the relaxation's first steps, and DFT finished it. No distortion of lower symmetry was looked for, except any that an order of spins or orbitals brings, so the crystal may be unstable against one.", "The values with spin–orbit coupling rest on a further run, with no atom moved. All the others leave it out.", "The hull is built from a list of measured and predicted phases of these elements, in the same method. Most of those were relaxed by a learned potential and then loosely by DFT, which in a few left the potential's cell as it was.", "In our tests the cohesive energies of 22 transition metals missed by 0.4 eV per atom on average, and a compound carries its elements' errors in proportion.", "The states at the Fermi level are averaged over about 0.1 eV.", "A label such as Sc1 counts that element's sites, in the structure's order.", "The formation energy is relative to hcp Y (ferromagnetic in r²SCAN, unlike the real metal; the moments lower that metal by about 40 meV per Y atom), hcp Sc (ferromagnetic in r²SCAN, unlike the real metal; the moments lower that metal by about 40 meV per Sc atom) and fcc Ir.", "Our list of phases has no other structure of this formula, so none was compared."], "caution": "Some of these results are doubtful; see the notes after them.", "values": {"formation_energy_eV_per_atom": -0.827, "energy_above_hull_meV_per_atom": 22, "cohesive_energy_eV_per_atom": 5.9, "band_gap_eV": 0.0, "states_at_fermi_level_per_eV_per_atom": 0.99, "unenhanced_sommerfeld_coefficient_mJ_per_K2_per_mol_of_atoms": 2.33, "density_g_per_cm3": 8.04, "volume_Å3_per_atom": 20.95, "magnetic_order": "none", "formation_energy_with_spin_orbit_eV_per_atom": -0.824, "band_gap_with_spin_orbit_eV": 0.0, "states_at_fermi_level_with_spin_orbit_per_eV_per_atom": 0.81, "dimensions_of_bonding": 3, "is_polar": true, "nearest_neighbours_Å": {"Sc–Ir": 2.64, "Y–Ir": 2.88}, "neighbours": {"Y": "5 Ir (2 at 2.88, 1 at 2.92 and 2 at 3.30 Å) and 8 Sc at 3.31 to 3.65 Å", "Sc1": "4 Ir (2 at 2.68, 1 at 2.77 and 1 at 2.79 Å), 6 Sc (2 at 3.13, 2 at 3.22 and 2 at 3.26 Å) and 2 Y at 3.34 and 3.65 Å", "Sc2": "4 Ir (2 at 2.64, 1 at 2.69 and 1 at 3.08 Å), 4 Sc (2 at 3.13, 1 at 3.21 and 1 at 3.50 Å) and 4 Y (2 at 3.31 and 2 at 3.34 Å)", "Sc3": "5 Ir (2 at 2.81, 1 at 2.85 and 2 at 3.32 Å), 6 Sc at 3.21 to 3.50 Å and 2 Y at 3.58 Å", "Ir1": "8 Sc (6 at 2.64 to 2.81 and 2 at 3.32 Å) and 1 Y at 2.92 Å", "Ir2": "5 Sc at 2.68 to 3.08 Å and 4 Y (2 at 2.88 and 2 at 3.30 Å)"}, "shortest_distances_of_other_pairs_Å": {"Y–Y": 3.74}, "lowest_mixture_of_other_formulas": [{"formula": "YScIr", "space_group": "Pnma", "share_of_atoms": 0.5, "formation_energy_eV_per_atom": -0.846, "structure_is_by_analogy": true}, {"formula": "Sc11Ir4", "space_group": "Fm-3m", "share_of_atoms": 0.357, "formation_energy_eV_per_atom": -0.746, "structure_is_from": "the Materials Project"}, {"formula": "ScIr", "space_group": "Pm-3m", "share_of_atoms": 0.143, "formation_energy_eV_per_atom": -1.122, "structure_is_from": "the Materials Project"}], "energy_above_that_mixture_meV_per_atom": 22}, "structure": {"cell": {"a": 4.186, "b": 8.624, "c": 6.963}, "sites": [["Y", "2a", 0, 0.0787, 0], ["Sc", "2a", 0, 0.3303, 0.3655], ["Sc", "2b", 0.5, 0.1924, 0.6529], ["Sc", "2b", 0.5, 0.4151, 0.0225], ["Ir", "2a", 0, 0.3578, 0.7619], ["Ir", "2b", 0.5, 0.1518, 0.27]], "relaxed_in": "r²SCAN", "before_relaxation": {"source": "a calculated one from the Alexandria database", "space_group": "Pmc2_1", "cell": {"a": 4.318, "b": 8.443, "c": 6.945}, "sites": [["Y", "2a", 0, 0.0777, 0], ["Sc", "2a", 0, 0.3301, 0.3711], ["Sc", "2b", 0.5, 0.1899, 0.6578], ["Sc", "2b", 0.5, 0.4166, 0.0312], ["Ir", "2a", 0, 0.3577, 0.7649], ["Ir", "2b", 0.5, 0.1516, 0.2718]]}}, "notes_on_the_results": {"notes": ["The relaxed crystal is itself among the listed phases, one from Alexandria.", "No lower state came from starting with parallel or opposed spins.", "Spin–orbit coupling's change in the states at the Fermi level is so large that it may come from a sharp peak in the density of states, and is then unreliable."]}, "run_times": {"relaxation_and_ground_state": ["The learned potential PET-MAD, first guess at the structure, which DFT may not use (12 atoms): 19 s on 4 vCPUs (AMD EPYC).", "r²SCAN single point, 15 runs (12 atoms): from 23 s (120 k-points, light settings) to 57 s (54 k-points, spin-polarised) on 4 vCPUs (AMD EPYC), summing to 11 min.", "r²SCAN single point, 5 runs (12 atoms, 120 k-points, spin-polarised, light settings): 14 to 17 s each on 16 vCPUs (AMD EPYC), summing to 79 s.", "r²SCAN relaxation (12 atoms, 144 k-points, 8 steps): 27 s on 16 vCPUs (AMD EPYC).", "r²SCAN single point with band energies (12 atoms, 168 k-points, bands at 186 k-points): 24 s on 16 vCPUs (AMD EPYC).", "r²SCAN single point with density of states (12 atoms, 108 k-points, 864-point k-mesh for the density of states): 15 s on 16 vCPUs (AMD EPYC).", "r²SCAN+SOC single point with density of states (12 atoms, 108 k-points, 864-point k-mesh for the density of states): 67 s on 16 vCPUs (AMD EPYC).", "Together these used 1.7 vCPU-hours."]}}